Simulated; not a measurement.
{"formula": "SnSeCl", "space_group": "P-1", "property": "Mössbauer parameters", "of": {"nucleus": "119Sn"}, "method": {"name": "r²SCAN+rVV10", "program": "dft", "known_error": "In our tests its isomer shifts missed 27 measured ones by 0.12 mm/s on average, and its splittings were typically a quarter off, and too large for tin(II)."}, "notes": ["The parameters are for atoms at rest. Velocities are for the γ ray of 23.87 keV. The splitting has the sign of eQVzz, for the excited level's tabulated quadrupole moment Q of −132 mb (Stone, IAEA, INDC(NDS)-0833, 2021). A site's number counts its element's sites in the structure's order.", "The isomer shift is against CaSnO₃ or SnO₂, from the density at the nucleus by a straight line that is fitted to the measured shifts of 27 sites. How well it ranks similar crystals hasn't been tested.", "Spin–orbit coupling is left out, which can move the gradients at and beside Sn. In our tests it moved some heavy elements' by next to nothing, and Bi's in Bi₂Se₃ by over half.", "The remaining notes are on the crystal's structure and ground state.", "The gap in r²SCAN+rVV10 is typically 20 to 30% too narrow, by our tests."], "caution": "The crystal's structure or ground state is in some doubt; see the notes after the results.", "structure": {"cell": {"a": 7.302, "b": 6.561, "c": 8.476, "alpha": 105.96, "beta": 104.14, "gamma": 88.66}, "sites": [["Sn", "2i", 0.2137, 0.1215, 0.1011], ["Sn", "2i", 0.2849, 0.5236, 0.6328], ["Se", "2i", 0.1121, 0.7289, 0.9682], ["Se", "2i", 0.4157, 0.1955, 0.3931], ["Cl", "2i", 0.0778, 0.7056, 0.4344], ["Cl", "2i", 0.3848, 0.2231, 0.9259]], "relaxed_in": "r²SCAN+rVV10", "starting_structure": "a calculated one from the Alexandria database"}, "values": {"sites": {"Sn1": {"isomer_shift_mm_per_s": 1.54, "quadrupole_splitting_mm_per_s": 1.09, "Vzz_1e21_V_per_m2": -12.0, "asymmetry": 0.77, "Vzz_axis": "at 85° to its shortest bond (to Cl)"}, "Sn2": {"isomer_shift_mm_per_s": 3.73, "quadrupole_splitting_mm_per_s": 0.8, "Vzz_1e21_V_per_m2": -9.24, "asymmetry": 0.56, "Vzz_axis": "at 31° to its shortest bond (to Cl)"}}, "mean_isomer_shift_mm_per_s": 2.64}, "ground_state": {"method": "r²SCAN+rVV10", "program": "dft", "energy_above_hull_meV_per_atom": 93, "magnetic_order": "none"}, "notes_on_the_results": {"notes": ["By Löwdin's projections, Sn1's valence shell holds 1.23 s and 1.93 p electrons, of which the p orbital along the axis of Vzz holds 0.70 electrons, and the two across it 0.62 each on average; Sn2's valence shell holds 1.89 s and 1.54 p electrons, of which the p orbital along the axis of Vzz holds 0.57 electrons, and the two across it 0.49 each on average. These counts move charge from anions to cations, so they compare only between sites with like neighbours, and to about 0.03 electron. In our tests an imbalance of under 0.2 electron followed the gradient poorly. In a few test crystals an s electron was worth about +3.6 mm/s of shift, and a p electron −0.4.", "The remaining notes are on the crystal's structure and ground state.", "The crystal's relaxation moved far from the starting structure."]}, "run_times": {"this_property": ["r²SCAN+rVV10 single point with electric field gradients (12 atoms, 120 k-points): 23 s on 16 vCPUs (Intel Xeon).", "r²SCAN+rVV10 single point (12 atoms, 120 k-points): 23 s on 16 vCPUs (Intel Xeon).", "Together these used 12 vCPU-minutes."]}}